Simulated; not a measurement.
{"formula": "Sr3EuN2I2", "space_group": "P3m1", "property": "refractive index and optical absorption", "method": {"name": "r²SCAN+rVV10 by independent particles, moved to HSE06's gap, without excitons, local fields, phonons or spin–orbit coupling", "program": "dft", "known_error": "In our test on PbTe, whose gap spin–orbit coupling nearly closes, this method falsely made it a solar cell of 28% efficiency."}, "notes": ["Spin–orbit coupling, which is left out, may change the gap and this spectrum.", "The onsets share the error of HSE06's gap. In our tests on three rock-salt chalcogenides of divalent europium, HSE06's gap was 1 to 1.5 eV narrower than the measured one, and we have no test on its other compounds.", "The remaining notes are on the crystal's structure and ground state.", "r²SCAN can make the volume of a compound of divalent Eu 5% too small.", "r²SCAN puts europium's filled 4f states too high, so the real gap may be much wider than r²SCAN's.", "The ground state's two gaps alone don't show whether spin–orbit coupling has inverted the bands.", "With spin–orbit coupling a gap in r²SCAN+rVV10 is usually too narrow, unless the bands are inverted, so it needn't be nearer the real one than the gap without.", "r²SCAN+rVV10 can choose the wrong magnetic order, or give one to a crystal that really has none."], "caution": "Some of these results are doubtful; see the notes after them.", "values": {"refractive_index_at_long_wavelengths": 2.35, "electronic_permittivity": 5.5, "refractive_index_at_589_nm": 2.32, "refractive_index_at_589_nm_by_polarisation": {"across c": 2.25, "along c": 2.49}, "birefringence_at_long_wavelengths": 0.087, "birefringence_at_589_nm": 0.242, "abbe_number": null, "onset_of_direct_absorption_at_1_per_μm_eV": 1.62, "onset_above_band_gap_eV": 0.06, "onset_of_direct_absorption_at_10_per_μm_eV": 1.65, "direct_absorption_at_589_nm_per_μm": 9.4, "efficiency_of_an_ideal_solar_cell_0.5_μm_thick_by_direct_absorption_percent": 28.6}, "structure": {"cell": {"a": 3.959, "c": 15.343}, "sites": [["Sr", "1a", 0, 0, 0], ["Sr", "1a", 0, 0, 0.3322], ["Sr", "1b", "1/3", "2/3", 0.504], ["Eu", "1b", "1/3", "2/3", 0.8307], ["N", "1c", "2/3", "1/3", 0.4171], ["N", "1c", "2/3", "1/3", 0.9115], ["I", "1a", 0, 0, 0.6697], ["I", "1b", "1/3", "2/3", 0.1645]], "relaxed_in": "r²SCAN+rVV10", "starting_structure": "a calculated one from the Open Quantum Materials Database"}, "ground_state": {"method": "r²SCAN+rVV10", "program": "dft", "energy_above_hull_meV_per_atom": 12, "magnetic_order": "ferromagnetic", "kind_of_order_is_decided_in_this_method": false}, "notes_on_the_results": {"notes": ["Spin–orbit coupling takes much of r²SCAN+rVV10's gap, so this spectrum, which lacks it, may be far from the real one.", "Every transition is moved up by 1.38 eV, which makes the least direct gap 1.62 eV, as in HSE06. The band gap in HSE06 is 1.56 eV, and without phonons nothing is absorbed between the two.", "The transition across r²SCAN+rVV10's least direct gap, at M, is weak: its Kane energy 2|p|²/m is 0.07 eV, as a mean over polarisations (0.11 across c and 0.00 along c). That is summed over the 2 transitions within about 0.03 eV of the lowest. No transition at that point up to 3.0 eV higher has a mean Kane energy of 1 eV. But absorption is strong just above that gap, so the transition across the least direct gap doesn't describe the edge.", "Some polarisation reaches 1 per μm at 1.62 eV, and at 1.78 eV all of them do, a spread of 0.16 eV. By axis, it is first reached at 1.62 eV across c and 1.78 eV along c.", "Up to 9 eV, the mean ε₂, smoothed by 0.1 eV, has peaks of 2.8 at 1.8 eV, 6.4 at 5.0 eV, 4.6 at 6.1 eV and 6.1 at 7.9 eV.", "Light of 589 nm lies above the direct gap, so the index there is the real part of a complex one, which we haven't tested and which can change fast with the wavelength. The mean index doesn't rise from 656 nm to 486, where it is 2.36 and 2.14, so it has no Abbe number.", "Sunlight (AM1.5G) offers 26.9 mA/cm² above the band gap of 1.56 eV, of which a film 500 nm thick on a mirror, with no reflection at its front, absorbs 24.7 by direct transitions. With only the radiative loss of a perfect absorber with that gap, a film's efficiency would be 28.6%. That is as uncertain as the absorption near the edge.", "The shift exceeds the gap that it corrects, so the strength of the absorption near the edge is uncertain. Where that absorption is strong, the index is uncertain too, even at long wavelengths. In a magnet one shift for all transitions is crude, and those within an ion's own shell, which colour many such crystals, are missing. If p, d or f levels of I form a band edge, spin–orbit coupling mixes them, which can brighten a weak or forbidden transition, though not one that parity forbids, and can shrink the spread between polarisations. r²SCAN+rVV10 misplaces the f levels of Eu, so the transitions from or to them are unreliable.", "The remaining notes are on the crystal's structure and ground state.", "The magnetic order is undecided, since the lowest states are too close to rank with confidence."]}, "run_times": {"this_property": ["HSE06 single point with band energies (8 atoms, 36 k-points, bands at 5 k-points, spin-polarised): 2.5 min on 16 vCPUs (Intel Xeon).", "r²SCAN+rVV10 single point with independent-particle optics (8 atoms, 288 k-points, 115 bands, k·p interpolation between the k-points, spin-polarised): 73 s on 16 vCPUs (Intel Xeon).", "r²SCAN+rVV10 single point with independent-particle optics (8 atoms, 288 k-points, 1 k-point for the optics, 38 empty bands, spin-polarised): 56 s on 16 vCPUs (Intel Xeon).", "Together these used 74 vCPU-minutes."]}}